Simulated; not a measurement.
{"formula": "Gd3NbO7", "space_group": "C222_1", "property": "vacancy", "of": {"defect": "O vacancy", "site": ["O", "8c", 0.2041, 0.3778, 0.4772], "charge": 0}, "method": {"name": "r²SCAN supercell, relaxed in a fixed cell", "program": "dft", "known_error": "In 25 pure metals the vacancy's energy was 0.3 eV from the measured one on average and up to 1.1 eV off, and O's in twelve oxides 0.8 eV and up to 1.9; no alloy or metallic compound was checked, and of magnetic compounds only two oxides, whose O vacancies were 0.3 and 0.9 eV too high."}, "notes": ["It is in an antiferromagnetic supercell of 66 atoms that repeats every 10.0 Å.", "In the compound the chemical potential of O is at most its element's, and wherever it is lower, the vacancy costs less by as much.", "Only the neutral defect was calculated, though in a crystal with a gap a charged one may cost less.", "An element's sites are numbered in the order in which the structure lists them.", "The remaining notes are on the crystal's structure and ground state.", "In a wide-gap oxide of Ti, V, Nb, Ta, Mo or W, the gap in r²SCAN is typically 0 to 15% below the measured edge of absorption, by our tests.", "r²SCAN can choose the wrong magnetic order, or give one to a crystal that really has none."], "caution": "The crystal's structure or ground state is in some doubt; see the notes after the results.", "values": {"formation_energy_with_its_atom_put_in_its_element_eV": 5.7, "the_same_with_no_atom_moved_eV": 6.69, "element_as": "O₂ molecules", "change_of_net_moment_muB": 0.0}, "structure": {"cell": {"a": 7.6, "b": 10.618, "c": 7.522}, "sites": [["Gd", "4a", 0.0347, 0, 0], ["Gd", "8c", 0.2325, 0.2685, 0.7593], ["Nb", "4a", 0.5023, 0, 0], ["O", "4b", 0, 0.1288, 0.25], ["O", "4b", 0, 0.5654, 0.25], ["O", "4b", 0, 0.8612, 0.25], ["O", "8c", 0.1763, 0.373, 0.0439], ["O", "8c", 0.2041, 0.3778, 0.4772]], "relaxed_in": "r²SCAN", "starting_structure": "a calculated one from the Materials Project"}, "ground_state": {"method": "r²SCAN", "program": "dft", "energy_above_hull_meV_per_atom": 0, "magnetic_order": "antiferromagnetic", "kind_of_order_is_decided_in_this_method": false}, "notes_on_the_results": {"notes": ["Of the sites that DFT relaxed, the cheapest is O5.", "Relaxing moves the nearest atoms: 1 Nb by 0.24 Å outwards; 3 Gd by 0.18 to 0.50 Å outwards. The distances that shorten by 0.4 Å or more, to under 3.6 Å, are 2 Gd–O from 3.06 to 2.40 Å, 4 Gd–O from 3.06 to 2.53 Å, 1 Nb–Nb from 3.76 to 3.20 Å, 2 Gd–Nb from 4.05 to 3.58 Å, 1 Gd–O from 3.98 to 3.23 Å and 1 O–O from 3.86 to 3.43 Å.", "The crystal's gap in r²SCAN is 3.24 eV, and the vacancy leaves 2.0 electrons in it, about 2.3 eV above the valence band.", "A learned potential (PET-OMat) gave DFT its first guesses, and found no other low minimum by pushing the atoms around this vacancy. DFT also started from the undistorted crystal, and that gave the form that counts. Also relaxed: O4 from the undistorted crystal, 0.03 eV higher (its largest move is O's 0.56 Å, its shortest new contact is Gd–O at 2.37 Å and its highest filled level lies about 2.3 eV above the valence band); O4 from its first guess, 0.23 eV higher (its largest move is O's 1.71 Å, its shortest new contact is Gd–O at 2.44 Å and its highest filled level lies about 2.9 eV above the valence band); O5 from its first guess, 0.23 eV higher (its largest move is O's 1.41 Å, its shortest new contact is Gd–O at 2.43 Å and its highest filled level lies about 2.9 eV above the valence band); O2, 0.43 eV higher; O3, 0.51 eV higher. A further site was relaxed only with that potential, which puts O1 higher, though it can misrank them.", "The remaining notes are on the crystal's structure and ground state.", "The magnetic order is undecided, since the lowest states are too close to rank with confidence.", "The gap depends on the order: in r²SCAN and on the same k-points, another state, with a net moment of 7.0 μB per formula unit, has a gap that is 0.16 eV narrower."]}, "run_times": {"this_property": ["The learned potential PET-OMat, relaxations of a supercell with a vacancy (65 atoms, 5 defect positions): 1.8 min on 16 vCPUs (AMD EPYC).", "r²SCAN relaxation in a fixed cell, 8 runs (9 k-points, spin-polarised): from 1.8 min (66 atoms, 7 steps) to 6.9 min (65 atoms, 25 steps) on 16 vCPUs (AMD EPYC), summing to 36 min.", "r²SCAN single point, 8 runs (spin-polarised): from 28 s (22 atoms, 72 k-points) to 2.3 min (65 atoms, 24 k-points) on 16 vCPUs (AMD EPYC), summing to 10 min.", "r²SCAN single point (22 atoms, 3×3×3 k-mesh, spin-polarised): 36 s on 4 vCPUs (AMD EPYC).", "Together these used 13 vCPU-hours.", "Its runs, timed or not, include those on the perfect crystal, but not any shared ones behind its element's energy."]}}